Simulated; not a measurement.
{"formula": "Y3Ni3Ga", "space_group": "Cmcm", "property": "optical response and colour of a metal", "method": {"name": "r²SCAN", "program": "dft", "known_error": "In our tests on 21 metals, its reflectance near 633 nm missed the measured one by 4 percentage points in the median, but by 19 to 28 in copper, TiN and AuAl₂, and in an earlier test by 38 in VN."}, "notes": ["The spectrum is that of independent particles, without local fields or spin–orbit coupling. The free electrons' damping isn't calculated, but taken as 0.1 eV. The transitions between bands are smeared by 0.1 eV, and their lifetimes, which would smooth peaks and dips, are left out.", "A reflectance is a flat surface's at normal incidence, and the colour is that of its mirror reflection in daylight. They and ε are means over polarisations. The film is free-standing and has that mean ε, and the sunlight is AM1.5G. The sphere is far smaller than the wavelength, and a value for a range is a mean over photon energy.", "The lowest plasmon is taken as the first energy at which ε₁ rises through zero with an ε₂ under 2, or under 5 if that zero is sharp. The strongest peak of energy loss can lie far higher. Over 8 eV ε₁ often grazes zero, so the plasmon can be many eV wide, and another zero could have counted. Its energy hasn't been tested against measurement."], "values": {"unscreened_plasma_energy_of_free_electrons_eV": 2.99, "least_unscreened_plasma_energy_over_polarisations_eV": 2.48, "polarisation_of_plasmon_and_onset": "along a", "lowest_plasmon_eV": 13.75, "interband_onset_eV": null, "reflectance_percent": {"450 nm": 53, "550 nm": 54, "633 nm": 55, "650 nm": 56}, "permittivity_at_633_nm": {"ε1": -2.8, "ε2": 17}, "interband_ε2": {"0.5 eV": 92, "0.75 eV": 57, "1 eV": 37, "1.25 eV": 26, "1.5 eV": 21, "2 eV": 17, "3 eV": 11, "5 eV": 5.4}, "plasmonic_quality_−ε1/ε2_at_633_nm": 0.16, "colour_CIELAB": {"L*": 79, "a*": 0, "b*": 1, "C*": 1}, "sunlight_absorbed_by_an_opaque_piece_percent": 39, "daylight_through_a_10_nm_film_percent": 26, "width_of_hyperbolic_range_eV": 0.0, "absorption_of_a_small_sphere_in_water_um2_per_um3": {"400 to 700 nm": 19, "700 to 1350 nm": 5.6}, "mean_interband_ε2_from_800_to_2500_nm": 42}, "structure": {"cell": {"a": 4.097, "b": 9.845, "c": 13.116}, "sites": [["Y", "4c", 0, 0.0026, 0.25], ["Y", "8f", 0, 0.2866, 0.1035], ["Ni", "4c", 0, 0.7023, 0.25], ["Ni", "8f", 0, 0.4238, 0.5888], ["Ga", "4a", 0, 0, 0]], "relaxed_in": "r²SCAN", "starting_structure": "a calculated one from the Alexandria database"}, "ground_state": {"method": "r²SCAN", "program": "dft", "energy_above_hull_meV_per_atom": 10, "magnetic_order": "none"}, "notes_on_the_results": {"notes": ["The free electrons' plasma energy is 2.99 eV (3.8 along a, 2.5 along b and 2.5 along c). The plasmon is given for light polarised along a, where the crystal conducts best. With the transitions between bands, the lowest plasmon lies at 13.75 eV, where that polarisation's ε₁ rises through zero and ε₂, with the free electrons' part, is 0.56.", "For light polarised along a, the ε₂ of the transitions between bands is already over 1 at 0.3 eV, the lowest energy that is looked at, so no onset is given. A clear window, in which it stays under 1 just above the plasmon, is looked for only where the plasmon lies under 5 eV.", "At 633 nm, depending on the polarisation, it reflects 55% along a, 53% along b and 57% along c, a contrast of 4 points.", "The absorption of a small sphere of it in water has no strong, clear peak between 0.5 and 5 eV, but rises to 84 μm² per μm³ by 5 eV. The sphere's plasmon needs ε₁ near −3.5 and a small ε₂.", "From 0.49 eV to 0.71 eV, ε₁ is negative for one polarisation and positive for another, and that is the widest of several such stretches. But to count as hyperbolic it has to be larger in size than ε₂ in both, and no such range is 0.05 eV wide. Within that stretch it comes nearest at 0.63 eV, where ε is −61 + 80i along a, 0.93 + 65i along b and −12 + 75i along c."]}, "run_times": {"this_property": ["r²SCAN single point with independent-particle optics (14 atoms, 288 k-points, 144-point k-mesh for the optics, 239 bands, k·p interpolation between the k-points): 78 s on 16 vCPUs (AMD EPYC)."]}}